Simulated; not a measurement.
{"material": "amorphous Sc₀.₉Al₀.₁O₁.₅ on Si", "family": "amorphous insulators on silicon, germanium and other cubic channels", "design": {"channel": "Si", "host": "Sc", "guest": "Al", "share": 0.1, "nitrogen": 0}, "what": "one periodic stack of amorphous Sc₀.₉Al₀.₁O₁.₅ and Si(001), with two interfaces", "formula": "Al5Sc43O88Si88", "method": "A stack is periodic, with two abrupt interfaces on Si(001), and has no native oxide, interlayer, hydrogen or fixed charge. The insulator has just enough extra anions to take the electrons of the faces' cut bonds. The insulator was melted and quenched between the faces by the learned potential PET-MAD, with every mass set to 25 u, under restraints that keep the channel whole, its back bonds free of anions, the anions apart and the film unpolarised. Then r²SCAN relaxed it for up to about eight steps at one k-point, with the channel's inner planes held, and lined up the two sides by the potentials at their atoms. The insulator's edges are medians over 6 cells of the glass alone, which PET-MAD quenched and r²SCAN relaxed. They are from PBE0 with 1/ε∞ of exact exchange, in one snapshot of PET-MAD's zero-point and 300 K vibrations. The channel's edges are HSE06's at r²SCAN's lattice, with the valence edge raised as spin–orbit coupling raises r²SCAN's. The code is our DFT code, but for the channel's lattice and spin–orbit shift and the glass's ε∞, which are VASP's.", "check_against_measurements": {"summary": "This method failed its check, against internal photoemission from one group on 12 channels and photoemission from seven groups on silicon. Between channels, a change in the insulator's conduction edge over the channel's valence edge was 0.68 eV off (root mean square), where 0.5 was allowed and predicting no change gives 0.70. A change of insulator was 0.69 eV off for electrons, against 0.64, and 0.87 for holes, against 0.92. Without silica, both were about twice as far off as predicting no change. Against internal photoemission, the conduction edges of insulators other than silica lay 0.5 eV too low on silicon, on average, and 0.5 eV too high on germanium. Barriers for holes were 0.7 eV too high on average, and Al₂O₃'s and HfO₂'s on silicon 0.9 to 2.3 eV too high. Nine of the alloy channels weren't compared, SiGe among them. The channel's gap, which the barrier for electrons subtracts, is unchecked, as are the density, the permittivity and the bonds.", "properties": {}}, "caveats": ["The potential feels no long-range field, and it sets where the ions near the interface end up, and so the interface's dipole. Melting eight pairs again in r²SCAN moved their mean barriers by up to 0.7 eV, and the standard errors leave that out.", "A stack has a gap if r²SCAN gives it over 0.3 eV at its one k-point. The others are averaged in, and the mean is unsound if they are the majority.", "By our own rule, a cell is partly crystallised if its cations' strongest Bragg peak is over half a perfect crystal's. Glassy ones have 0.15 to 0.4 of it, and some lie between.", "The hybrid's gaps of these glasses can miss those of real films by about 2 eV either way. Silica's is 9.9 eV against a measured 8.9 (Afanas'ev and Stesmans, 2000)."], "against_photoemission": "This very pair wasn't compared. In the check's Sc₂O₃ on Si, the insulator's conduction edge over the channel's valence edge is 0.33 eV below one group's measured value, and the barrier for holes is 0.51 eV above what follows from that group's gap of the insulator. This design may miss by another amount.", "this_stack": {"electron_barrier_ev": 1.57, "hole_barrier_ev": 3.272, "r2scan_gap_at_one_k_point_ev": 1.28}, "mean_of_all_stacks": {"electron_barrier_ev": 1.549, "hole_barrier_ev": 3.294, "percent_with_a_gap": 100.0}, "partly_crystallised": false, "strongest_bragg_peak_of_the_cations": 0.356, "mean_atom_of_the_channel_faces": {"bonds_to_insulator_anions": 2.0, "bonds_to_insulator_cations": 0.0, "bonds_along_the_face": 0.0, "share_with_under_four_bonds": 0.0}, "largest_force_left_ev_angstrom": 0.148, "quench_ps": 13.8, "structure_from_learned_potential": {"lattice_angstrom": [[10.88, 0.0, 0.0], [0.0, 10.88, 0.0], [0.0, 0.0, 30.15]], "sites_fractional": [["Si", 0.983, 0.9877, 0.4566], ["Si", 0.2757, 0.2821, 0.4496], ["Si", 0.0324, 0.5278, 0.4507], ["Si", 0.2357, 0.7373, 0.4534], ["Si", 0.5296, 0.0332, 0.4439], ["Si", 0.7368, 0.2348, 0.4571], ["Si", 0.4858, 0.4835, 0.4579], ["Si", 0.78, 0.7828, 0.4479], ["Si", 0.1368, 0.3887, 0.4044], ["Si", 0.3834, 0.1418, 0.4036], ["Si", 0.1283, 0.8825, 0.4098], ["Si", 0.3839, 0.6303, 0.4103], ["Si", 0.6322, 0.3817, 0.4112], ["Si", 0.8822, 0.1333, 0.4102], ["Si", 0.6387, 0.8875, 0.4028], ["Si", 0.8891, 0.6366, 0.4061], ["Si", 0.0061, 0.2564, 0.3629], ["Si", 0.2544, 0.0062, 0.3629], ["Si", 0.0088, 0.7589, 0.3604], ["Si", 0.2607, 0.5105, 0.3604], ["Si", 0.5102, 0.2622, 0.3603], ["Si", 0.762, 0.0114, 0.3598], ["Si", 0.5058, 0.7551, 0.3627], ["Si", 0.756, 0.5061, 0.3638], ["Si", 0.125, 0.125, 0.3157], ["Si", 0.375, 0.375, 0.3157], ["Si", 0.125, 0.625, 0.3157], ["Si", 0.375, 0.875, 0.3157], ["Si", 0.625, 0.125, 0.3157], ["Si", 0.875, 0.375, 0.3157], ["Si", 0.625, 0.625, 0.3157], ["Si", 0.875, 0.875, 0.3157], ["Si", 0.0, 0.0, 0.2706], ["Si", 0.25, 0.25, 0.2706], ["Si", 0.0, 0.5, 0.2706], ["Si", 0.25, 0.75, 0.2706], ["Si", 0.5, 0.0, 0.2706], ["Si", 0.75, 0.25, 0.2706], ["Si", 0.5, 0.5, 0.2706], ["Si", 0.75, 0.75, 0.2706], ["Si", 0.125, 0.375, 0.2255], ["Si", 0.375, 0.125, 0.2255], ["Si", 0.125, 0.875, 0.2255], ["Si", 0.375, 0.625, 0.2255], ["Si", 0.625, 0.375, 0.2255], ["Si", 0.875, 0.125, 0.2255], ["Si", 0.625, 0.875, 0.2255], ["Si", 0.875, 0.625, 0.2255], ["Si", 0.0, 0.25, 0.1804], ["Si", 0.25, 0.0, 0.1804], ["Si", 0.0, 0.75, 0.1804], ["Si", 0.25, 0.5, 0.1804], ["Si", 0.5, 0.25, 0.1804], ["Si", 0.75, 0.0, 0.1804], ["Si", 0.5, 0.75, 0.1804], ["Si", 0.75, 0.5, 0.1804], ["Si", 0.125, 0.125, 0.1353], ["Si", 0.375, 0.375, 0.1353], ["Si", 0.125, 0.625, 0.1353], ["Si", 0.375, 0.875, 0.1353], ["Si", 0.625, 0.125, 0.1353], ["Si", 0.875, 0.375, 0.1353], ["Si", 0.625, 0.625, 0.1353], ["Si", 0.875, 0.875, 0.1353], ["Si", 0.0033, 0.9938, 0.0899], ["Si", 0.2507, 0.2484, 0.0896], ["Si", 0.9984, 0.5015, 0.0884], ["Si", 0.2482, 0.7479, 0.0883], ["Si", 0.5, 0.0003, 0.0885], ["Si", 0.7477, 0.25, 0.0882], ["Si", 0.5029, 0.4945, 0.0899], ["Si", 0.7505, 0.7485, 0.0901], ["Si", 0.1234, 0.3732, 0.0448], ["Si", 0.376, 0.1256, 0.042], ["Si", 0.1155, 0.8616, 0.0403], ["Si", 0.3735, 0.6151, 0.0462], ["Si", 0.6182, 0.3676, 0.04], ["Si", 0.8753, 0.1186, 0.0467], ["Si", 0.6234, 0.8694, 0.0449], ["Si", 0.8678, 0.6216, 0.0423], ["Si", 0.0136, 0.2282, 0.0017], ["Si", 0.2253, 0.0152, 0.0025], ["Si", 0.9589, 0.7588, 0.9898], ["Si", 0.2636, 0.4794, 0.9994], ["Si", 0.4691, 0.271, 0.9912], ["Si", 0.7667, 0.9797, 0.0019], ["Si", 0.5134, 0.7221, 0.0022], ["Si", 0.7223, 0.5153, 0.997], ["Sc", 0.9935, 0.9264, 0.6757], ["Sc", 0.9794, 0.221, 0.6345], ["Al", 0.2115, 0.9809, 0.6066], ["O", 0.2952, 0.3553, 0.8044], ["Sc", 0.4364, 0.1772, 0.6025], ["O", 0.5256, 0.0566, 0.5628], ["O", 0.3338, 0.3402, 0.604], ["O", 0.7963, 0.5347, 0.5662], ["O", 0.1183, 0.8622, 0.72], ["O", 0.8605, 0.08, 0.7839], ["O", 0.1971, 0.3717, 0.8829], ["O", 0.5108, 0.8683, 0.6365], ["O", 0.3097, 0.0657, 0.6445], ["Sc", 0.5191, 0.8161, 0.901], ["Sc", 0.7159, 0.6444, 0.7134], ["Al", 0.9627, 0.6548, 0.6848], ["Sc", 0.4288, 0.2735, 0.7659], ["O", 0.5328, 0.5249, 0.5074], ["O", 0.975, 0.4556, 0.4917], ["O", 0.7568, 0.5931, 0.8395], ["Sc", 0.2356, 0.9816, 0.7559], ["O", 0.8111, 0.5262, 0.7494], ["Sc", 0.6328, 0.9187, 0.59], ["O", 0.5927, 0.9631, 0.7174], ["Sc", 0.7171, 0.7918, 0.8322], ["O", 0.2004, 0.6748, 0.8741], ["O", 0.0663, 0.1271, 0.6924], ["O", 0.7106, 0.7077, 0.4853], ["Sc", 0.3789, 0.3273, 0.8693], ["O", 0.5424, 0.1192, 0.6538], ["O", 0.5415, 0.9993, 0.8938], ["O", 0.3131, 0.58, 0.573], ["O", 0.7765, 0.4774, 0.9483], ["O", 0.6297, 0.1288, 0.4683], ["Sc", 0.128, 0.114, 0.9149], ["Sc", 0.2505, 0.7257, 0.705], ["Sc", 0.7115, 0.3707, 0.7407], ["O", 0.1999, 0.2231, 0.4895], ["O", 0.253, 0.0621, 0.5576], ["O", 0.776, 0.7952, 0.5764], ["O", 0.6871, 0.7587, 0.766], ["O", 0.0241, 0.0348, 0.5075], ["Sc", 0.1909, 0.8273, 0.9133], ["O", 0.7006, 0.7616, 0.8983], ["O", 0.6591, 0.9628, 0.8081], ["O", 0.0615, 0.537, 0.5826], ["O", 0.5359, 0.4477, 0.7665], ["O", 0.9401, 0.4667, 0.8785], ["Sc", 0.8181, 0.6122, 0.9054], ["O", 0.7062, 0.0579, 0.9629], ["O", 0.8953, 0.8451, 0.8091], ["O", 0.6128, 0.2082, 0.7489], ["O", 0.8673, 0.878, 0.9833], ["Sc", 0.5735, 0.5461, 0.8239], ["Sc", 0.4502, 0.4516, 0.5649], ["O", 0.7849, 0.2737, 0.5069], ["O", 0.4456, 0.9593, 0.4779], ["O", 0.3415, 0.8665, 0.8779], ["O", 0.7816, 0.0415, 0.5796], ["O", 0.0086, 0.7587, 0.643], ["O", 0.3622, 0.3749, 0.98], ["O", 0.2493, 0.975, 0.9515], ["O", 0.0047, 0.1795, 0.8655], ["O", 0.8336, 0.0012, 0.6938], ["Sc", 0.458, 0.5174, 0.7073], ["O", 0.6196, 0.6228, 0.9862], ["O", 0.6284, 0.4617, 0.6841], ["O", 0.2744, 0.7894, 0.5024], ["O", 0.0462, 0.3472, 0.7762], ["Sc", 0.4251, 0.7135, 0.6121], ["Sc", 0.1743, 0.6903, 0.5493], ["Sc", 0.655, 0.6563, 0.5426], ["Sc", 0.4066, 0.0335, 0.8494], ["O", 0.0379, 0.2409, 0.567], ["O", 0.5108, 0.7252, 0.8317], ["Sc", 0.6871, 0.1558, 0.8141], ["O", 0.979, 0.6978, 0.94], ["Sc", 0.8952, 0.4799, 0.8078], ["O", 0.8283, 0.2563, 0.7014], ["O", 0.3285, 0.138, 0.7351], ["O", 0.1356, 0.6289, 0.4722], ["O", 0.5109, 0.2248, 0.9418], ["Sc", 0.3027, 0.7557, 0.8248], ["O", 0.8228, 0.3065, 0.6032], ["O", 0.488, 0.1975, 0.8278], ["O", 0.2662, 0.1441, 0.8698], ["O", 0.3594, 0.8819, 0.7092], ["O", 0.5721, 0.3126, 0.5835], ["O", 0.8746, 0.887, 0.4722], ["O", 0.2969, 0.6461, 0.7628], ["Sc", 0.8786, 0.2913, 0.8956], ["O", 0.1091, 0.3364, 0.6516], ["O", 0.8359, 0.5872, 0.6555], ["Sc", 0.026, 0.7496, 0.7736], ["Sc", 0.2103, 0.4737, 0.6225], ["O", 0.3172, 0.381, 0.7143], ["Sc", 0.2359, 0.2212, 0.6856], ["O", 0.0152, 0.7763, 0.5513], ["Al", 0.4592, 0.98, 0.6762], ["O", 0.4478, 0.775, 0.9583], ["Sc", 0.7846, 0.9202, 0.7544], ["O", 0.0528, 0.5846, 0.7999], ["Al", 0.13, 0.1477, 0.5324], ["Sc", 0.7095, 0.4562, 0.6227], ["O", 0.4902, 0.4628, 0.8693], ["Sc", 0.1204, 0.5269, 0.9], ["O", 0.5294, 0.6824, 0.712], ["Sc", 0.1779, 0.4857, 0.7621], ["O", 0.0959, 0.5991, 0.7107], ["O", 0.0474, 0.9993, 0.6123], ["O", 0.2716, 0.8317, 0.5926], ["O", 0.5589, 0.57, 0.5989], ["O", 0.7863, 0.3248, 0.8028], ["Sc", 0.5144, 0.8348, 0.7562], ["O", 0.1258, 0.1283, 0.9882], ["O", 0.3787, 0.3793, 0.4715], ["Sc", 0.3896, 0.9206, 0.5355], ["O", 0.3255, 0.6065, 0.6601], ["Sc", 0.6865, 0.1211, 0.6958], ["Sc", 0.9333, 0.3979, 0.5503], ["Sc", 0.1447, 0.2575, 0.8268], ["Al", 0.6225, 0.1196, 0.92], ["Sc", 0.9629, 0.1943, 0.7463], ["O", 0.0716, 0.9533, 0.8912], ["O", 0.8898, 0.7643, 0.7204], ["O", 0.1927, 0.5472, 0.9599], ["Sc", 0.9216, 0.9309, 0.5586], ["O", 0.1456, 0.8606, 0.8058], ["O", 0.9737, 0.2543, 0.9504], ["O", 0.1098, 0.1026, 0.7869], ["O", 0.3793, 0.9249, 0.7947], ["Sc", 0.7046, 0.199, 0.5612], ["Sc", 0.9141, 0.6667, 0.5932], ["O", 0.7253, 0.1909, 0.882], ["O", 0.5213, 0.7931, 0.5554], ["Sc", 0.0065, 0.9956, 0.8284]]}, "structure_after_r2scan": {"lattice_angstrom": [[10.88, 0.0, 0.0], [0.0, 10.88, 0.0], [0.0, 0.0, 30.15]], "sites_fractional": [["Si", 0.9726, 0.9788, 0.455], ["Si", 0.2678, 0.2759, 0.4485], ["Si", 0.024, 0.5215, 0.4495], ["Si", 0.227, 0.7289, 0.4526], ["Si", 0.5239, 0.0289, 0.4445], ["Si", 0.729, 0.2291, 0.4564], ["Si", 0.4759, 0.4759, 0.4572], ["Si", 0.7702, 0.7754, 0.4474], ["Si", 0.1309, 0.3842, 0.404], ["Si", 0.3795, 0.1377, 0.4038], ["Si", 0.1227, 0.877, 0.4096], ["Si", 0.3786, 0.6259, 0.4105], ["Si", 0.6261, 0.3778, 0.4115], ["Si", 0.8759, 0.129, 0.41], ["Si", 0.633, 0.8846, 0.4031], ["Si", 0.8831, 0.6331, 0.4059], ["Si", 0.002, 0.2524, 0.3624], ["Si", 0.2513, 0.0026, 0.3627], ["Si", 0.0045, 0.7546, 0.36], ["Si", 0.2566, 0.5066, 0.3602], ["Si", 0.5064, 0.2584, 0.3601], ["Si", 0.7575, 0.0072, 0.3596], ["Si", 0.502, 0.7519, 0.3625], ["Si", 0.7519, 0.5024, 0.3634], ["Si", 0.125, 0.125, 0.3157], ["Si", 0.375, 0.375, 0.3157], ["Si", 0.125, 0.625, 0.3157], ["Si", 0.375, 0.875, 0.3157], ["Si", 0.625, 0.125, 0.3157], ["Si", 0.875, 0.375, 0.3157], ["Si", 0.625, 0.625, 0.3157], ["Si", 0.875, 0.875, 0.3157], ["Si", 0.0, 0.0, 0.2706], ["Si", 0.25, 0.25, 0.2706], ["Si", 0.0, 0.5, 0.2706], ["Si", 0.25, 0.75, 0.2706], ["Si", 0.5, 0.0, 0.2706], ["Si", 0.75, 0.25, 0.2706], ["Si", 0.5, 0.5, 0.2706], ["Si", 0.75, 0.75, 0.2706], ["Si", 0.125, 0.375, 0.2255], ["Si", 0.375, 0.125, 0.2255], ["Si", 0.125, 0.875, 0.2255], ["Si", 0.375, 0.625, 0.2255], ["Si", 0.625, 0.375, 0.2255], ["Si", 0.875, 0.125, 0.2255], ["Si", 0.625, 0.875, 0.2255], ["Si", 0.875, 0.625, 0.2255], ["Si", 0.0, 0.25, 0.1804], ["Si", 0.25, 0.0, 0.1804], ["Si", 0.0, 0.75, 0.1804], ["Si", 0.25, 0.5, 0.1804], ["Si", 0.5, 0.25, 0.1804], ["Si", 0.75, 0.0, 0.1804], ["Si", 0.5, 0.75, 0.1804], ["Si", 0.75, 0.5, 0.1804], ["Si", 0.125, 0.125, 0.1353], ["Si", 0.375, 0.375, 0.1353], ["Si", 0.125, 0.625, 0.1353], ["Si", 0.375, 0.875, 0.1353], ["Si", 0.625, 0.125, 0.1353], ["Si", 0.875, 0.375, 0.1353], ["Si", 0.625, 0.625, 0.1353], ["Si", 0.875, 0.875, 0.1353], ["Si", 0.9999, 0.9985, 0.0912], ["Si", 0.2502, 0.2468, 0.0899], ["Si", 0.9977, 0.5013, 0.0889], ["Si", 0.2512, 0.747, 0.089], ["Si", 0.5012, 0.9965, 0.0882], ["Si", 0.7476, 0.2492, 0.0896], ["Si", 0.4992, 0.4973, 0.0906], ["Si", 0.7518, 0.7454, 0.0893], ["Si", 0.1218, 0.3727, 0.0457], ["Si", 0.3718, 0.1188, 0.0427], ["Si", 0.1159, 0.866, 0.0453], ["Si", 0.3712, 0.6136, 0.0441], ["Si", 0.6132, 0.3647, 0.0441], ["Si", 0.8688, 0.1178, 0.0463], ["Si", 0.6237, 0.8645, 0.0434], ["Si", 0.8682, 0.6157, 0.0404], ["Si", 0.0092, 0.2294, 0.0039], ["Si", 0.2169, 0.0142, 0.0027], ["Si", 0.9727, 0.7645, 0.9971], ["Si", 0.2619, 0.471, 0.9985], ["Si", 0.4688, 0.2645, 0.9962], ["Si", 0.7679, 0.9733, 0.0006], ["Si", 0.5174, 0.7144, 0.0005], ["Si", 0.7167, 0.5009, 0.9982], ["Sc", 0.9787, 0.9236, 0.6733], ["Sc", 0.9619, 0.2016, 0.6271], ["Al", 0.1932, 0.9696, 0.6036], ["O", 0.2643, 0.3466, 0.7989], ["Sc", 0.4172, 0.1607, 0.6024], ["O", 0.5075, 0.0398, 0.5631], ["O", 0.3199, 0.329, 0.6082], ["O", 0.7801, 0.5231, 0.565], ["O", 0.1004, 0.8533, 0.7182], ["O", 0.834, 0.0688, 0.7827], ["O", 0.1619, 0.3921, 0.8738], ["O", 0.5011, 0.84, 0.6385], ["O", 0.2878, 0.0531, 0.6424], ["Sc", 0.4909, 0.8164, 0.898], ["Sc", 0.6886, 0.6335, 0.7132], ["Al", 0.9406, 0.6488, 0.6828], ["Sc", 0.4031, 0.2538, 0.7647], ["O", 0.5204, 0.5152, 0.5074], ["O", 0.9645, 0.4515, 0.4908], ["O", 0.7052, 0.5758, 0.8328], ["Sc", 0.2107, 0.979, 0.7552], ["O", 0.7691, 0.5122, 0.7488], ["Sc", 0.6163, 0.9042, 0.5901], ["O", 0.5814, 0.9437, 0.7176], ["Sc", 0.7043, 0.7802, 0.8311], ["O", 0.1651, 0.6775, 0.8726], ["O", 0.0419, 0.1169, 0.6901], ["O", 0.6986, 0.6992, 0.4842], ["Sc", 0.3439, 0.344, 0.8607], ["O", 0.5245, 0.0927, 0.6523], ["O", 0.5194, 0.9995, 0.8941], ["O", 0.2952, 0.5645, 0.5726], ["O", 0.7523, 0.4392, 0.9499], ["O", 0.6232, 0.1231, 0.4714], ["Sc", 0.1011, 0.1163, 0.9162], ["Sc", 0.2338, 0.7175, 0.7057], ["Sc", 0.6794, 0.3526, 0.7378], ["O", 0.1916, 0.2148, 0.488], ["O", 0.2384, 0.0519, 0.5554], ["O", 0.7586, 0.7834, 0.5738], ["O", 0.6679, 0.7482, 0.7664], ["O", 0.0134, 0.0251, 0.5056], ["Sc", 0.1552, 0.8275, 0.9147], ["O", 0.6675, 0.7385, 0.8953], ["O", 0.6344, 0.9466, 0.8078], ["O", 0.0475, 0.5332, 0.5835], ["O", 0.5016, 0.4157, 0.7605], ["O", 0.8867, 0.4653, 0.878], ["Sc", 0.7125, 0.5614, 0.8987], ["O", 0.7149, 0.0399, 0.9574], ["O", 0.8745, 0.8365, 0.8093], ["O", 0.5859, 0.1863, 0.7475], ["O", 0.8736, 0.8741, 0.9851], ["Sc", 0.5292, 0.5576, 0.8059], ["Sc", 0.4322, 0.4358, 0.5638], ["O", 0.7765, 0.2695, 0.5066], ["O", 0.4388, 0.9514, 0.4773], ["O", 0.316, 0.8651, 0.8792], ["O", 0.7641, 0.0289, 0.5775], ["O", 0.9805, 0.7564, 0.6416], ["O", 0.3652, 0.3683, 0.9825], ["O", 0.2281, 0.9719, 0.9511], ["O", 0.9779, 0.1835, 0.8668], ["O", 0.8168, 0.9869, 0.6929], ["Sc", 0.433, 0.4951, 0.7024], ["O", 0.6199, 0.6112, 0.9811], ["O", 0.6056, 0.4553, 0.6809], ["O", 0.2639, 0.7788, 0.5021], ["O", 0.0116, 0.3398, 0.774], ["Sc", 0.4054, 0.6988, 0.608], ["Sc", 0.1572, 0.6751, 0.5474], ["Sc", 0.6388, 0.6446, 0.5408], ["Sc", 0.3733, 0.0389, 0.8538], ["O", 0.0211, 0.2306, 0.5624], ["O", 0.4736, 0.7312, 0.8268], ["Sc", 0.6635, 0.1462, 0.8134], ["O", 0.0318, 0.7193, 0.9502], ["Sc", 0.8574, 0.4667, 0.8063], ["O", 0.7972, 0.2431, 0.7004], ["O", 0.2988, 0.1305, 0.7318], ["O", 0.1275, 0.6205, 0.4719], ["O", 0.5204, 0.2137, 0.9496], ["Sc", 0.2712, 0.7589, 0.826], ["O", 0.8035, 0.2922, 0.6005], ["O", 0.4583, 0.1951, 0.8274], ["O", 0.2376, 0.158, 0.8721], ["O", 0.3466, 0.8705, 0.7121], ["O", 0.5513, 0.294, 0.5809], ["O", 0.863, 0.8805, 0.4731], ["O", 0.2405, 0.6487, 0.7667], ["Sc", 0.8524, 0.2898, 0.9013], ["O", 0.0847, 0.3214, 0.6462], ["O", 0.8135, 0.5791, 0.6545], ["Sc", 0.0085, 0.7434, 0.7732], ["Sc", 0.191, 0.4644, 0.6248], ["O", 0.2815, 0.3764, 0.708], ["Sc", 0.2122, 0.2118, 0.6807], ["O", 0.0002, 0.7661, 0.55], ["Al", 0.4505, 0.9541, 0.6769], ["O", 0.4487, 0.7703, 0.9577], ["Sc", 0.764, 0.9065, 0.7527], ["O", 0.0089, 0.5735, 0.7947], ["Al", 0.1171, 0.1378, 0.5293], ["Sc", 0.6955, 0.4461, 0.621], ["O", 0.4652, 0.4753, 0.8581], ["Sc", 0.0883, 0.5354, 0.9022], ["O", 0.494, 0.6483, 0.7316], ["Sc", 0.1403, 0.4782, 0.7582], ["O", 0.0776, 0.5838, 0.703], ["O", 0.0297, 0.9949, 0.6092], ["O", 0.2546, 0.8199, 0.5913], ["O", 0.5415, 0.5554, 0.5971], ["O", 0.758, 0.3075, 0.7982], ["Sc", 0.4937, 0.8365, 0.7643], ["O", 0.1203, 0.1304, 0.9901], ["O", 0.3693, 0.3721, 0.4718], ["Sc", 0.3752, 0.9111, 0.5336], ["O", 0.3146, 0.6031, 0.6599], ["Sc", 0.6672, 0.1042, 0.6946], ["Sc", 0.9099, 0.3833, 0.5463], ["Sc", 0.1099, 0.2583, 0.8257], ["Al", 0.6131, 0.1087, 0.9211], ["Sc", 0.9351, 0.1843, 0.7441], ["O", 0.0444, 0.9579, 0.8907], ["O", 0.8702, 0.7473, 0.7222], ["O", 0.1928, 0.5218, 0.9556], ["Sc", 0.9009, 0.9168, 0.5531], ["O", 0.1188, 0.8644, 0.8058], ["O", 0.9686, 0.2546, 0.952], ["O", 0.0826, 0.1001, 0.7865], ["O", 0.3519, 0.9362, 0.7969], ["Sc", 0.6838, 0.1833, 0.5575], ["Sc", 0.8985, 0.6565, 0.5915], ["O", 0.7052, 0.1862, 0.8811], ["O", 0.5055, 0.7821, 0.5547], ["Sc", 0.9811, 0.992, 0.8282]]}, "definitions": "The barrier for holes is the channel's valence edge less the insulator's, and that for electrons is the insulator's conduction edge less the channel's. By our own rule, the glass's valence edge passes over one filled level for every 20 anions, which in oxides usually puts it 0.2 to 0.7 eV under the highest, and with nitrogen can put it further. Its conduction edge passes over up to as many empty levels that are spread over fewer than ten atoms.", "run_times": ["r²SCAN and HSE06 on the channel's crystal in our DFT code (8 atoms): 26 s on 16 vCPUs (Intel Xeon).", "melt, quench and vibrations of the glass with PET-MAD, 6 runs (105 atoms): 1,690 to 1,758 s each on 4 vCPUs (AMD EPYC).", "r²SCAN relaxation of the glass in our DFT code, 6 runs (105 atoms): 90 to 302 s each on 16 vCPUs (AMD EPYC, Intel Xeon).", "levels of the glass in our DFT code, once with HSE06 and twice with dielectric-dependent PBE0, 6 runs (105 atoms): 228 to 776 s each on 16 vCPUs (AMD EPYC, Intel Xeon).", "melt and quench of the insulator on the channel with PET-MAD, 10 runs (224 atoms): 594 to 1,615 s each on 16 vCPUs (AMD EPYC, Intel Xeon).", "r²SCAN relaxation of the stack in our DFT code, 10 runs (224 atoms): 100 to 568 s each on 16 vCPUs (AMD EPYC, Intel Xeon)."]}